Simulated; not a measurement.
{"formula": "MgNiAs", "space_group": "Pnma", "property": "electric field gradients and quadrupole couplings", "method": {"name": "r²SCAN", "program": "our DFT code", "known_error": "In our tests on 74 crystals, 83 quadrupole couplings of various elements lay typically 10% from the measured ones, and within 25% four times in five, though small ones can be far off."}, "notes": ["The gradients are for atoms at rest. Vzz is the tensor's principal value of largest size. A coupling is the size of eQVzz/h, for the isotope's tabulated quadrupole moment Q (Stone, IAEA, INDC(NDS)-0833, 2021).", "The gradient at Ni is less sure than the known error says. In our repeats of gradients over 0.3 × 10²¹ V/m² that passed our other checks, our DFT code's and VASP's sizes differed by over a quarter at 17 of 48 sites of Ni and 12 of 44 of Ir, against 4% of all others."], "caution": "Some of these results are doubtful; see the notes after them.", "structure": {"cell": {"a": 6.459, "b": 3.987, "c": 6.967}, "sites": [["Mg", "4c", 0.006, 0.25, 0.1909], ["Ni", "4c", 0.1537, 0.25, 0.5652], ["As", "4c", 0.281, 0.25, 0.8896]], "relaxed_in": "r²SCAN", "starting_structure": "a calculated one from the Alexandria database"}, "values": {"sites": {"Mg": {"Vzz_1e21_V_per_m2": -0.52, "asymmetry": 0.42, "isotope": "25Mg", "quadrupole_coupling_size_MHz": 2.48, "highest_NQR_line_MHz": 0.72}, "Ni": {"Vzz_1e21_V_per_m2": 3.24, "asymmetry": 0.09, "isotope": "61Ni", "quadrupole_coupling_size_MHz": 12.7, "highest_NQR_line_MHz": 6.36}, "As": {"Vzz_1e21_V_per_m2": 1.8, "asymmetry": 0.57, "Vzz_axis": "at 82° to its shortest bond (to Ni)", "isotope": "75As", "quadrupole_coupling_size_MHz": 13.5, "highest_NQR_line_MHz": 7.11}}}, "ground_state": {"method": "r²SCAN", "program": "our DFT code", "energy_above_hull_meV_per_atom": 27, "magnetic_order": "none"}, "notes_on_the_results": {"notes": ["At As, a coarser mesh of k-points changes the gradient by 5%.", "By Löwdin's projections, As's p orbital along the axis of Vzz holds 1.48 electrons, and the two across it 1.49 each on average. These counts move charge from anions to cations, so they compare only between sites with like neighbours, and to about 0.03 electron. In our tests an imbalance of under 0.2 electron followed the gradient poorly.", "At Mg and Ni, a coarser mesh of k-points may change the gradient by up to a quarter, or by 0.04 × 10²¹ V/m² where it is small.", "The remaining notes are on the crystal's structure and ground state.", "Another structure of this formula, one from OQMD in space group P4/nmm, lies 16 meV per atom below the crystal."]}, "run_times": {"this_property": ["Our DFT code, r²SCAN single point with electric field gradients, 2 runs (12 atoms): 17 s (540 k-points) and 24 s (1,040 k-points) on 16 vCPUs (Intel Xeon).", "Our DFT code, r²SCAN single point (12 atoms, 540 k-points): 19 s on 16 vCPUs (Intel Xeon).", "Together these used 16 vCPU-minutes."]}}